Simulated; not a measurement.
{"formula": "Tb3Co3Ga", "space_group": "Cmcm", "property": "magnetic ground state among collinear orders", "method": {"name": "r²SCAN", "program": "our DFT code", "known_error": "On metals of V to Ni other than oxides and halides in our tests, it told rightly whether a magnet has a net moment or is an antiferromagnet in 82 of 96, made strong magnets' net moments 14% too large on average, and gave moments to 13 of 22 that have no magnetic order. Its competing phases and elements may have used one too. Put on one zero, their energies agreed within 0.13 meV per atom in nine of ten, but about one magnetic run in fifty ended in another state."}, "notes": ["The moments are spins alone, and a site's is that within a sphere whose radius is about 0.4 of its atom's shortest bond.", "A label such as Tb1 counts that element's sites, in the structure's order.", "Moments that are too large can reverse the polarisation's sign, as they do in iron.", "Tb is calculated as trivalent, with its 4f electrons held in the core, so their moment and levels are left out. Its PAW file is pslibrary's, regenerated with an added f projector that was set by agreement with VASP.", "r²SCAN puts the magnetic metals Cr, Fe and Co too low in energy beside many of their compounds, so one that has been made can seem unstable, most of all where that element is among its competing phases.", "In our tests r²SCAN made most magnetic metals' net moments too large, a few by over half. A weak moment can be several times too large, and even a large one may not be real."], "caution": "Some of these results are doubtful; see the notes after them.", "structure": {"cell": {"a": 4.237, "b": 10.09, "c": 12.566}, "sites": [["Tb", "4c", 0, -0.0144, 0.25], ["Tb", "8f", 0, 0.2738, 0.1058], ["Co", "4c", 0, 0.6708, 0.25], ["Co", "8f", 0, 0.4323, 0.5866], ["Ga", "4a", 0, 0, 0]], "relaxed_in": "r²SCAN", "starting_structure": "a calculated one from the Materials Project"}, "values": {"magnetic_order_without_4f_moments": "ferromagnetic", "kind_of_order_is_decided_in_this_method": false, "net_moment_without_4f_moments_μB_per_formula_unit": 2.95, "magnetisation_without_4f_moments_T": 0.26, "site_moments_without_4f_moments_μB": {"Tb1": -0.1, "Tb2": -0.11, "Co1": 1.36, "Co2": 1.36}, "spin_polarisation_at_fermi_level_percent_without_4f_moments": -6, "list_of_orders": [{"order": "parallel spins", "energy_meV_per_magnetic_atom": 0}, {"order": "spins opposed in none of the Co1–Co2 pairs at 2.30 Å, none of the Co2–Co2 pairs at 2.57 Å, none of the Co1–Co1 pairs at 4.24 Å and all of the Co2–Co2 pairs at 4.77 Å", "energy_meV_per_magnetic_atom": 2.8}, {"order": "spins opposed in none of the Co1–Co2 pairs at 2.30 Å, none of the Co2–Co2 pairs at 2.57 Å, all of the Co1–Co1 pairs at 4.24 Å and half of the Co2–Co2 pairs at 4.77 Å", "energy_meV_per_magnetic_atom": 15.2}, {"order": "spins opposed in all of the Co1–Co2 pairs at 2.30 Å, all of the Co2–Co2 pairs at 2.57 Å, all of the Co1–Co1 pairs at 4.24 Å and half of the Co2–Co2 pairs at 4.77 Å (0.8 μB on Co)", "energy_meV_per_magnetic_atom": 213}]}, "ground_state": {"method": "r²SCAN", "program": "our DFT code", "energy_above_hull_meV_per_atom": 54}, "notes_on_the_results": {"notes": ["By their coarse meshes of k-points, the list's energies can be several meV off.", "The polarisation is averaged over about 0.1 eV, and is negative since it favours the minority spin.", "The magnetic order is undecided, since the lowest states are too close to rank with confidence. One of them has opposed spins and no net moment, and the values are for another.", "This is the lowest state found from 24 collinear starts. The list's distances and energies, per Co, are from rougher runs with fewer k-points, on the structure relaxed from parallel spins. With the two compared states relaxed and with the full k-points, the best other state lies 1.9 meV per Co higher. The list leaves out further states, from +40 up."]}}